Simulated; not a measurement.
{"material": "amorphous SiO₂/largely crystalline HfO₂ with an oxide layer of 75% Ga and 25% Sc", "family": "dipole layers between amorphous silica and largely crystalline hafnia", "design": {"dopant": "Sc", "codopant": "Ga", "share": 75}, "added_cations_1e14_per_cm2": {"Ga": 5.44, "Sc": 1.81}, "method": "Learned potentials made this structure. NEP89 quenched the two films, and PET-MAD relaxed them, and then, with every mass set to 25 u, melted the middle of the stack at 5000 K, held it at 3200 K for 4.5 ps, cooled it to 1400 K in 9 ps and then to 100 K, and relaxed it. r²SCAN at 500 eV (PAW, Γ point, dipole correction) then relaxed it for up to 12 steps, towards 0.12 eV/Å. Atoms tagged 0 stayed where the potentials put them, and those tagged 2 moved as one body. The undoped stacks' and crystalline oxides' values were calculated beforehand in the DFT code, with the same PAW files. A threshold shift is the vacuum step of a blank, which is the same stack with a layer of HfO₂, less this stack's.", "check_against_measurements": "This method missed its check: for six elements, differences between mean shifts were 0.32 V off, where 0.25 was allowed and predicting no change gives 0.44. That supports a large change's direction, and not its size. The other quantities are unchecked. No measured shift was compared for Ga. Measured with Sc alone, in other stacks: −0.05 V for a whole film of its oxide, with fixed charge taken out (Adachi et al., ECS Transactions 11(4), 157, 2007).", "limits": "There is no silicon channel, gate metal or fixed charge, and the layer was put at the interface by hand. The potentials have no explicit long-range electrostatics. PET-MAD's energies favour large dipoles more than r²SCAN's do, so it probably exaggerates differences between layers. The slab's free faces can set its gap. The melt's height is fixed by an assumed volume for each oxide, which the added thickness mostly repeats.", "note": "This is one small glass. Its step scatters from glass to glass by 0.6 to 1.2 V, depending on the layer, so only the mean of many is a prediction. A state's shares are as the DFT code divides it among the atoms, and another division would give other shares.", "zero_of_the_shifts": "The blank only adds HfO₂ to HfO₂, which should shift nothing, yet its vacuum step lies 0.26 ± 0.05 V from that of the stack with no layer, for an unknown cause. So the zero of these shifts is unsure by about that much, and those from the blank were mostly more negative than the measured ones.", "threshold_shift_of_all_cells_V": {"mean": 0.043, "standard_error": 0.068, "cells": 127, "mean_from_the_stack_with_no_layer": 0.308}, "r2SCAN": {"vacuum_step_hafnia_less_silica_eV": -2.303, "slab_gap_eV": 3.884, "highest_filled_state_shares": {"O": 0.95, "Si": 0.01, "Hf": 0.01, "Sc": 0.0, "Ga": 0.03}, "lowest_empty_state_shares": {"O": 0.4, "Si": 0.0, "Hf": 0.6, "Sc": 0.0, "Ga": 0.0}, "threshold_shift_V": 0.462, "largest_force_left_eV_per_angstrom": 0.114, "dopants": {"Ga": {"effective_coordination_number": 3.62, "oxygen_bond_angstrom": 1.838, "share_of_its_oxygens_on_Si": 0.55, "share_of_its_oxygens_on_Hf": 0.4}, "Sc": {"effective_coordination_number": 4.6, "oxygen_bond_angstrom": 2.072, "share_of_its_oxygens_on_Si": 0.75, "share_of_its_oxygens_on_Hf": 0.25}}, "Si_O_Si_bridges": 39, "oxygens_on_one_Si": 18, "O_O_bonds": 0}, "structure_from_the_learned_potentials": {"cell_angstrom": [10.5, 10.5, 29.0], "elements": "O Si O Si O O Si Si O Si O Si O O O O Si O O O O Si Si O O O Si O O O O O Si O O O O Si O O O O Si O O Si Si Si O O O Si O O Si O O O O O O Si Si O O O O O Si Si Si Si O Hf O O Hf O O O Hf Hf O O O Hf O Hf O Hf O O Hf O O O O Hf O O O O O Hf Hf O O Hf Hf O O Hf Hf O Hf O O Hf O O O O O O O O Hf O Hf O Hf O O O O O O Hf O O O Hf Hf Hf O Sc Ga Ga O Sc O O O O O Ga O O O O Ga O Ga Ga", "tags": "00111000011111000101011110011001010101110110101111110011011000000000001111222222211212111121222212111111212122222222212111122221112212121111211111111111111111111111", "positions_angstrom": [[10.264, 2.8, 5.639], [2.263, 7.018, 7.184], [5.999, 8.082, 17.925], [7.218, 1.827, 11.838], [3.669, 7.986, 11.202], [3.798, 2.827, 8.428], [10.419, 5.594, 7.679], [8.931, 3.667, 6.148], [3.517, 6.931, 6.18], [6.193, 0.95, 16.619], [4.571, 1.407, 10.25], [3.661, 2.712, 10.024], [7.191, 3.455, 11.862], [5.602, 9.774, 11.025], [2.628, 7.058, 8.764], [5.298, 7.05, 8.004], [6.586, 6.3, 8.596], [1.325, 7.497, 15.899], [7.691, 7.498, 8.662], [8.881, 6.29, 10.777], [1.378, 5.684, 7.0], [2.862, 7.77, 15.458], [5.102, 10.283, 12.503], [9.496, 2.504, 10.236], [0.355, 0.325, 11.112], [4.754, 1.205, 6.487], [3.985, 2.627, 6.824], [7.089, 1.301, 10.278], [2.9, 3.998, 13.143], [5.816, 10.239, 8.458], [1.142, 0.468, 6.269], [5.189, 8.792, 13.241], [9.658, 3.0, 8.709], [7.562, 0.074, 16.314], [2.437, 2.69, 6.276], [4.471, 6.068, 12.682], [10.167, 6.987, 8.456], [8.119, 5.45, 14.932], [4.248, 4.0, 10.871], [9.181, 2.073, 15.261], [7.506, 3.908, 5.362], [1.228, 8.266, 10.685], [5.788, 0.412, 9.916], [3.308, 9.922, 7.579], [0.341, 2.465, 12.717], [5.055, 7.336, 6.417], [0.395, 9.526, 10.107], [9.028, 7.393, 9.575], [6.321, 5.669, 10.048], [8.651, 1.253, 12.331], [9.386, 8.915, 10.022], [4.099, 7.678, 12.746], [1.452, 8.335, 6.675], [1.031, 9.946, 8.676], [2.466, 7.267, 10.38], [2.249, 2.424, 10.698], [5.306, 8.948, 6.193], [2.34, 5.805, 11.114], [6.549, 5.688, 14.567], [5.923, 6.235, 5.552], [10.247, 4.506, 8.861], [1.723, 9.815, 7.254], [6.281, 4.722, 6.123], [6.855, 5.044, 7.612], [4.933, 3.802, 6.195], [8.547, 2.899, 7.531], [9.44, 5.187, 6.458], [0.447, 2.175, 8.124], [0.943, 2.064, 6.554], [4.836, 10.209, 7.152], [3.493, 4.97, 11.943], [10.001, 1.657, 11.555], [4.135, 4.061, 16.019], [0.759, 9.443, 18.212], [0.716, 6.321, 23.575], [0.711, 8.763, 23.636], [9.466, 2.375, 23.214], [2.462, 6.37, 21.616], [4.212, 6.32, 23.573], [2.463, 1.123, 21.632], [2.462, 7.616, 23.205], [4.016, 4.091, 18.14], [0.607, 7.857, 19.795], [9.463, 9.095, 21.823], [3.614, 0.348, 12.747], [5.965, 2.375, 23.214], [4.34, 2.551, 19.489], [5.996, 1.363, 19.604], [10.082, 5.756, 17.743], [2.381, 6.696, 19.568], [5.96, 6.374, 21.616], [9.359, 0.287, 18.121], [0.715, 4.958, 22.098], [2.463, 3.841, 21.817], [7.714, 8.763, 23.638], [0.714, 3.52, 23.633], [7.589, 10.416, 19.954], [9.463, 7.619, 23.207], [8.057, 4.624, 16.336], [5.823, 0.046, 18.011], [7.774, 7.746, 19.651], [2.436, 2.786, 17.794], [6.412, 2.36, 17.502], [9.548, 6.686, 19.494], [4.213, 10.21, 22.114], [0.767, 0.091, 19.909], [9.466, 6.371, 21.619], [0.776, 4.057, 18.062], [7.715, 10.211, 22.117], [5.965, 3.846, 21.819], [7.715, 1.078, 23.591], [2.464, 2.373, 23.215], [0.713, 10.21, 22.115], [9.467, 3.841, 21.815], [7.717, 4.957, 22.096], [0.717, 1.076, 23.591], [4.212, 8.761, 23.635], [9.519, 1.627, 19.6], [4.215, 1.075, 23.59], [2.373, 8.198, 18.209], [4.262, 5.215, 19.92], [0.805, 2.621, 19.689], [8.998, 4.624, 13.853], [5.965, 9.099, 21.827], [7.717, 3.52, 23.629], [5.964, 1.127, 21.632], [5.963, 7.617, 23.205], [4.252, 7.71, 19.724], [7.695, 9.261, 18.272], [0.643, 10.346, 16.334], [4.213, 4.957, 22.098], [2.462, 9.096, 21.824], [7.734, 5.228, 19.71], [9.464, 1.122, 21.633], [0.675, 5.242, 19.951], [7.712, 6.323, 23.569], [2.263, 1.959, 14.68], [2.515, 1.479, 19.519], [0.9, 4.1, 15.702], [4.231, 10.471, 19.982], [4.213, 3.518, 23.631], [7.652, 3.925, 18.071], [4.173, 9.132, 18.262], [5.974, 6.6, 19.419], [7.652, 2.52, 19.774], [2.834, 0.589, 15.933], [10.145, 3.294, 14.389], [9.479, 0.649, 16.197], [2.636, 0.182, 18.004], [2.391, 1.889, 12.601], [9.479, 3.063, 18.071], [4.859, 1.024, 15.795], [5.799, 5.216, 17.767], [2.447, 5.344, 18.064], [9.51, 8.264, 17.733], [7.608, 5.016, 11.108], [6.132, 1.057, 12.804], [2.877, 7.781, 13.828], [3.939, 6.724, 16.041], [3.457, 9.176, 16.081], [2.599, 3.74, 15.019], [8.814, 6.896, 15.213], [5.26, 5.552, 15.778], [10.174, 6.99, 16.334]]}, "structure_after_r2SCAN": {"cell_angstrom": [10.5, 10.5, 29.0], "elements": "O Si O Si O O Si Si O Si O Si O O O O Si O O O O Si Si O O O Si O O O O O Si O O O O Si O O O O Si O O Si Si Si O O O Si O O Si O O O O O O Si Si O O O O O Si Si Si Si O Hf O O Hf O O O Hf Hf O O O Hf O Hf O Hf O O Hf O O O O Hf O O O O O Hf Hf O O Hf Hf O O Hf Hf O Hf O O Hf O O O O O O O O Hf O Hf O Hf O O O O O O Hf O O O Hf Hf Hf O Sc Ga Ga O Sc O O O O O Ga O O O O Ga O Ga Ga", "tags": "00111000011111000101011110011001010101110110101111110011011000000000001111222222211212111121222212111111212122222222212111122221112212121111211111111111111111111111", "positions_angstrom": [[10.264, 2.8, 5.639], [2.263, 7.018, 7.184], [6.351, 7.89, 17.489], [7.227, 1.851, 11.797], [3.844, 7.929, 11.046], [3.798, 2.827, 8.428], [10.419, 5.594, 7.679], [8.931, 3.667, 6.148], [3.517, 6.931, 6.18], [6.588, 0.751, 16.189], [4.386, 1.257, 10.274], [3.642, 2.672, 9.99], [7.216, 3.465, 11.898], [5.677, 9.776, 11.024], [2.628, 7.058, 8.764], [5.298, 7.05, 8.004], [6.586, 6.3, 8.596], [1.593, 7.414, 15.752], [7.691, 7.498, 8.662], [8.879, 6.291, 10.786], [1.378, 5.684, 7.0], [3.102, 7.538, 15.169], [5.238, 10.196, 12.54], [9.486, 2.463, 10.215], [0.422, 0.283, 11.101], [4.754, 1.205, 6.487], [3.985, 2.627, 6.824], [6.95, 1.423, 10.235], [3.008, 3.906, 12.996], [5.816, 10.239, 8.458], [1.142, 0.468, 6.269], [5.381, 8.648, 13.148], [9.658, 3.0, 8.709], [7.923, -0.155, 15.865], [2.437, 2.69, 6.276], [4.637, 5.971, 12.536], [10.167, 6.987, 8.456], [8.398, 5.389, 14.547], [4.342, 3.919, 10.78], [9.401, 2.019, 15.088], [7.506, 3.908, 5.362], [1.336, 8.275, 10.718], [5.727, 0.42, 9.909], [3.308, 9.922, 7.579], [0.439, 2.346, 12.626], [5.055, 7.336, 6.417], [0.443, 9.476, 10.102], [9.028, 7.378, 9.575], [6.329, 5.668, 10.053], [8.654, 1.203, 12.233], [9.435, 8.88, 10.054], [4.283, 7.58, 12.568], [1.452, 8.335, 6.675], [1.031, 9.946, 8.676], [2.538, 7.249, 10.359], [2.213, 2.484, 10.652], [5.306, 8.948, 6.193], [2.436, 5.782, 11.081], [6.834, 5.595, 14.152], [5.923, 6.235, 5.552], [10.247, 4.506, 8.861], [1.723, 9.815, 7.254], [6.281, 4.722, 6.123], [6.855, 5.044, 7.612], [4.933, 3.802, 6.195], [8.547, 2.899, 7.531], [9.44, 5.187, 6.458], [0.447, 2.175, 8.124], [0.943, 2.064, 6.554], [4.836, 10.209, 7.152], [3.596, 4.903, 11.835], [10.025, 1.598, 11.493], [4.5, 3.788, 15.672], [1.127, 9.255, 17.676], [1.072, 6.116, 23.144], [1.067, 8.558, 23.206], [9.821, 2.17, 22.783], [2.818, 6.165, 21.185], [4.567, 6.115, 23.142], [2.819, 0.917, 21.201], [2.818, 7.411, 22.774], [4.348, 3.924, 17.772], [0.944, 7.672, 19.352], [9.818, 8.89, 21.392], [3.725, 0.163, 12.974], [6.321, 2.17, 22.783], [4.711, 2.348, 19.044], [6.364, 1.185, 19.177], [10.345, 5.566, 17.378], [2.733, 6.552, 19.169], [6.315, 6.169, 21.184], [9.71, 0.109, 17.684], [1.071, 4.752, 21.667], [2.819, 3.635, 21.386], [8.07, 8.558, 23.207], [1.069, 3.314, 23.202], [7.954, 10.227, 19.532], [9.818, 7.413, 22.776], [8.353, 4.54, 15.932], [6.205, -0.128, 17.586], [8.102, 7.574, 19.248], [2.748, 2.677, 17.457], [6.825, 2.16, 17.042], [9.872, 6.531, 19.103], [4.569, 10.004, 21.683], [1.144, -0.119, 19.429], [9.822, 6.165, 21.188], [1.104, 3.906, 17.752], [8.07, 10.006, 21.686], [6.32, 3.64, 21.388], [8.07, 0.872, 23.16], [2.819, 2.167, 22.784], [1.069, 10.004, 21.684], [9.823, 3.636, 21.384], [8.072, 4.752, 21.665], [1.072, 0.87, 23.16], [4.567, 8.556, 23.204], [9.868, 1.427, 19.174], [4.57, 0.87, 23.159], [2.762, 8.082, 17.893], [4.632, 5.024, 19.526], [1.146, 2.413, 19.324], [9.3, 4.564, 13.494], [6.32, 8.894, 21.396], [8.072, 3.314, 23.198], [6.32, 0.921, 21.201], [6.318, 7.412, 22.774], [4.632, 7.526, 19.314], [8.042, 9.072, 17.847], [0.929, 10.113, 15.816], [4.569, 4.751, 21.667], [2.818, 8.89, 21.392], [8.066, 5.036, 19.304], [9.82, 0.916, 21.202], [1.014, 5.068, 19.557], [8.067, 6.117, 23.138], [2.416, 1.865, 14.505], [2.856, 1.261, 19.042], [1.143, 4.052, 15.462], [4.565, 10.288, 19.546], [4.568, 3.313, 23.2], [8.013, 3.746, 17.646], [4.547, 8.975, 17.848], [6.326, 6.42, 18.995], [7.99, 2.338, 19.362], [3.294, 0.276, 15.242], [10.354, 3.252, 14.22], [9.806, 0.467, 15.765], [2.995, 0.046, 17.455], [2.435, 1.743, 12.456], [9.827, 2.906, 17.712], [5.244, 0.768, 15.372], [6.122, 5.047, 17.345], [2.789, 5.209, 17.686], [9.816, 8.085, 17.331], [7.596, 5.048, 11.154], [6.176, 1.041, 12.776], [2.988, 7.699, 13.559], [4.082, 6.332, 15.539], [3.872, 8.857, 15.761], [2.849, 3.62, 14.839], [9.087, 6.83, 14.837], [5.552, 5.32, 15.359], [10.433, 6.794, 15.978]]}, "run_times": ["melt and quench of 2 cells with the learned potential PET-MAD, 64 runs (164 atoms): 2,055 to 5,384 s each on 4 vCPUs (AMD EPYC, Intel Xeon).", "r²SCAN relaxation, 128 runs (164 atoms): 103 to 858 s each on 16 vCPUs (AMD EPYC, Intel Xeon).", "HSE06 single point, 4 runs (164 atoms): 388 to 704 s each on 16 vCPUs (AMD EPYC, Intel Xeon)."]}